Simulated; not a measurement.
{"formula": "Cs5Rb3Br8", "space_group": "R-3m", "property": "effective masses", "method": {"name": "r²SCAN+rVV10 without spin–orbit coupling or phonons, as the bare bands' conductivity masses, averaged over each edge's carriers at 300 K", "program": "The DFT code and BoltzTraP2 26.3.1", "known_error": "In our tests against HSE06 with spin–orbit coupling, r²SCAN's mean masses were 8% off for the electrons of 12 semiconductors and 13% off for the holes of nine, which were mostly too light."}, "notes": ["A carrier's mass is the harmonic mean over directions.", "The distance to the next band is the least at one k-point, among the states within 0.1 eV of the edge.", "Spin–orbit coupling splits a degenerate valence top, and can make the holes' density-of-states mass lighter.", "The remaining notes are on the crystal's structure and ground state.", "The gap of a halide in r²SCAN+rVV10 is typically 25 to 35% too narrow, by our tests."], "structure": {"cell": {"a": 10.004, "c": 24.611}, "sites": [["Cs", "3a", 0, 0, 0], ["Cs", "3b", 0, 0, 0.5], ["Cs", "9d", 0.5, 0, 0.5], ["Rb", "9e", 0.5, 0, 0], ["Br", "6c", 0, 0, 0.2551], ["Br", "18h", 0.1631, 0.8369, 0.5869]], "relaxed_in": "r²SCAN+rVV10", "starting_structure": "a calculated one from the Alexandria database"}, "values": {"electron_mass_mₑ": 0.39, "electron_density_of_states_mass_mₑ": 0.38, "effective_density_of_conduction_states_at_300_K_per_cm3": 5.9e+18, "conduction_bottom_at": "Γ", "distance_to_the_next_conduction_band_eV": 0.55, "hole_mass_mₑ": 2.7, "hole_masses_by_direction_mₑ": {"in the ab plane": 2.7, "along c": 2.6}, "hole_density_of_states_mass_mₑ": 11, "effective_density_of_valence_states_at_300_K_per_cm3": 9e+20, "valence_top_at": "Γ", "distance_to_the_next_valence_band_eV": 0.0}, "ground_state": {"method": "r²SCAN+rVV10", "program": "dft", "energy_above_hull_meV_per_atom": 32, "magnetic_order": "none"}, "notes_on_the_results": {"notes": ["Three bands meet at the valence top, to within 5 meV."]}, "run_times": {"this_property": ["r²SCAN+rVV10 single point with band energies, 6 runs (16 atoms, 16 k-points): from 11 s (bands at 13 k-points) to 44 s (bands at 320 k-points) on 16 vCPUs, summing to 2.5 min.", "BoltzTraP2, band interpolation and Boltzmann transport (16 atoms, 21 bands, 462 irreducible k-points): 8 s on 4 vCPUs (AMD EPYC).", "Together these used 40 vCPU-minutes."]}}